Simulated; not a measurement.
{"formula": "SrMn6O11", "space_group": "Cmc2_1", "property": "Bader charges", "method": {"name": "r²SCAN+U (U = 1.7 eV on Mn), with Bader's analysis of the density", "program": "our DFT code", "known_error": "In our tests on over 100 crystals, our DFT code's and VASP's mean charges of an element differed by 0.01 e in the median, and by about 0.3 e at most, in perchlorates, where our DFT code's match a calculation with all the electrons."}, "notes": ["Sites are numbered by element in the order of the structure's list, and are given only where an element's atoms differ by 0.05 e or more.", "A Bader charge is not an oxidation state: in a salt it's usually smaller, and in an alloy it also counts how the atoms share the space.", "Our own script averages the atoms' charges, and gives any maximum of the density on a bond between two like atoms of a non-metal or metalloid to those atoms.", "The remaining notes are on the crystal's structure and ground state.", "In our tests on oxides, the gap in r²SCAN with a U missed measured ones by 0.5 eV on average, and was about as often too wide as too narrow.", "r²SCAN+U can choose the wrong magnetic order, or give one to a crystal that really has none.", "With a U, an order of the d orbitals can distort a crystal far more than it really does."], "caution": "The crystal's structure or ground state is in some doubt; see the notes after the results.", "structure": {"cell": {"a": 5.659, "b": 10.422, "c": 12.959}, "sites": [["Sr", "4a", 0, 0.1594, 0], ["Mn", "4a", 0, 0.0061, 0.2487], ["Mn", "4a", 0, 0.1677, 0.4934], ["Mn", "4a", 0, 0.4892, 0.5986], ["Mn", "4a", 0, 0.4976, 0.3934], ["Mn", "8b", 0.2489, 0.2431, 0.7481], ["O", "4a", 0, 0.1757, 0.6662], ["O", "4a", 0, 0.1875, 0.3312], ["O", "4a", 0, 0.3086, 0.8312], ["O", "4a", 0, 0.3261, 0.1642], ["O", "4a", 0, 0.3477, 0.5073], ["O", "8b", 0.2224, 0.4448, 0.9995], ["O", "8b", 0.239, 0.0864, 0.8251], ["O", "8b", 0.2402, 0.0961, 0.1724]], "relaxed_in": "r²SCAN+U (U = 1.7 eV on Mn)", "starting_structure": "a guess, made by putting other elements into another crystal's structure, and relaxing or resizing it with learned potentials"}, "values": {"mean_charges_e": {"Sr": 1.66, "Mn": 1.88, "O": -1.17}, "charges_of_unlike_sites_e": {"Mn1": 1.84, "Mn2": 1.63, "Mn3": 1.95, "Mn4": 1.85, "Mn5": 1.99, "O1": -1.14, "O2": -1.19, "O3": -1.15, "O4": -1.16, "O5": -1.19, "O6": -1.2, "O7": -1.17, "O8": -1.17}, "mean_basin_volumes_Å3": {"Sr": 16.3, "Mn": 7.7, "O": 11.7}}, "ground_state": {"method": "r²SCAN+U", "program": "our DFT code", "energy_above_hull_meV_per_atom": 21, "magnetic_order": "antiferromagnetic", "kind_of_order_is_decided_in_this_method": false}, "notes_on_the_results": {"notes": ["The remaining notes are on the crystal's structure and ground state.", "The crystal's relaxation began in space group Cmcm with 36 atoms in the primitive cell, and didn't keep that symmetry.", "The magnetic order is undecided, since the runs disagree on how the lowest states rank.", "Against the structure on which the magnetic orders were first compared, the lowest one's relaxation shifts atoms by up to 0.12 Å."]}, "run_times": {"this_property": ["Our DFT code, r²SCAN+U single point with Bader charges (36 atoms, 147 k-points, spin-polarised): 2.3 min on 16 vCPUs (AMD EPYC)."]}}